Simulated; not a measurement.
{"formula": "BaB2O3(OH)2", "space_group": "P2/c", "property": "refractive index and optical absorption", "method": {"name": "r²SCAN by independent particles, moved to HSE06's gap, without excitons, local fields, phonons or spin–orbit coupling", "program": "dft", "known_error": "In our tests on 54 crystals with direct gaps over 1.2 eV, it missed the refractive index measured below the gap by 3% on average, while Abbe numbers were about a quarter too high, and absorption near the edge was often only half the measured."}, "notes": ["The onsets share the error of HSE06's gap. In our tests on 19 crystals other than halides to which it gave over 6 eV, HSE06 missed the measured gap, mostly an edge of absorption, by 0.65 eV on average, and was usually too narrow.", "The remaining notes are on the crystal's structure and ground state.", "The gap in r²SCAN is typically 20 to 30% too narrow, by our tests."], "structure": {"cell": {"a": 6.975, "b": 7.158, "c": 11.878, "beta": 91.01}, "sites": [["Ba", "2e", 0, 0.1262, 0.25], ["Ba", "4g", 0.318, 0.2753, 0.553], ["H", "4g", 0.1179, 0.3822, 0.0915], ["H", "4g", 0.3615, 0.0548, 0.8802], ["H", "4g", 0.3544, 0.1143, 0.1058], ["B", "2e", 0, 0.6388, 0.25], ["B", "2f", 0.5, 0.1891, 0.25], ["B", "4g", 0.1758, 0.2627, 0.9338], ["B", "4g", 0.3367, 0.4982, 0.3019], ["O", "2f", 0.5, 0.5928, 0.25], ["O", "4g", 0.0352, 0.2337, 0.8456], ["O", "4g", 0.0737, 0.2807, 0.0431], ["O", "4g", 0.1661, 0.4822, 0.7273], ["O", "4g", 0.2922, 0.084, 0.948], ["O", "4g", 0.3013, 0.42, 0.9151], ["O", "4g", 0.3829, 0.0564, 0.178], ["O", "4g", 0.3784, 0.2985, 0.3222]], "relaxed_in": "r²SCAN", "starting_structure": "a measured one from the Crystallography Open Database"}, "values": {"refractive_index_at_long_wavelengths": 1.66, "electronic_permittivity": 2.77, "refractive_index_at_589_nm": 1.68, "refractive_index_at_589_nm_by_polarisation": {"along b": 1.67, "nearly perpendicular to the bc plane": 1.67, "at 9° from c": 1.69}, "birefringence_at_long_wavelengths": 0.021, "birefringence_at_589_nm": 0.021, "abbe_number": 80, "onset_of_direct_absorption_at_1_per_μm_eV": 7.64, "onset_above_band_gap_eV": 0.94, "onset_of_direct_absorption_at_10_per_μm_eV": 8.23, "direct_absorption_at_589_nm_per_μm": 0, "efficiency_of_an_ideal_solar_cell_0.5_μm_thick_by_direct_absorption_percent": 0.0}, "ground_state": {"method": "r²SCAN", "program": "dft", "energy_above_hull_meV_per_atom": 0, "magnetic_order": "none"}, "notes_on_the_results": {"notes": ["Every transition is moved up by 1.16 eV, which makes the least direct gap 6.71 eV, as in HSE06. That is also its band gap.", "The transition across r²SCAN's least direct gap, at Γ, is forbidden or nearly so: its Kane energy 2|p|²/m is under 0.01 eV. The first transition at that point whose mean Kane energy is 1 eV or more lies 1.20 eV higher.", "Direct absorption that is under 1 per μm, but can still matter in a thick piece, begins at the least direct gap of 6.71 eV.", "Some polarisation reaches 1 per μm at 7.51 eV, and at 7.79 eV all of them do, a spread of 0.28 eV. The first polarisation lies along b and the last at 44° from c, 90° apart.", "Up to 14 eV, the mean ε₂, smoothed by 0.1 eV, has a peak of 2.5 at 11.2 eV."]}, "run_times": {"this_property": ["HSE06 single point with band energies (60 atoms, 8 k-points, bands at 4 k-points): 25 s on 16 vCPUs (AMD EPYC).", "r²SCAN single point with independent-particle optics (60 atoms, 36 k-points, 18-point k-mesh for the optics, 327 bands, k·p interpolation between the k-points): 36 s on 16 vCPUs (AMD EPYC).", "r²SCAN single point with independent-particle optics (60 atoms, 36 k-points, 1 k-point for the optics, 135 empty bands): 26 s on 16 vCPUs (AMD EPYC).", "Together these used 23 vCPU-minutes."]}}